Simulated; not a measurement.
{"formula": "Ni6Be5B", "space_group": "Cmmm", "property": "optical response and colour of a metal", "method": {"name": "r²SCAN", "program": "dft", "known_error": "In our tests on 21 metals, its reflectance near 633 nm missed the measured one by 4 percentage points in the median, but by 19 to 28 in copper, TiN and AuAl₂, and in an earlier test by 38 in VN."}, "notes": ["The spectrum is that of independent particles, without local fields or spin–orbit coupling. The free electrons' damping isn't calculated, but taken as 0.1 eV. The transitions between bands are smeared by 0.1 eV, and their lifetimes, which would smooth peaks and dips, are left out.", "A reflectance is a flat surface's at normal incidence, and the colour is that of its mirror reflection in daylight. They and ε are means over polarisations. The film is free-standing and has that mean ε, and the sunlight is AM1.5G. The sphere is far smaller than the wavelength, and a value for a range is a mean over photon energy.", "These are the figures of the magnetic order that is given, and can change much with that order. The plasma energy and colour can be far off if the moments are false.", "The lowest plasmon is taken as the first energy at which ε₁ rises through zero with an ε₂ under 2, or under 5 if that zero is sharp. The strongest peak of energy loss can lie far higher. Over 8 eV ε₁ often grazes zero, so the plasmon can be many eV wide, and another zero could have counted. Its energy hasn't been tested against measurement."], "caution": "The crystal's structure or ground state is in some doubt; see the notes after the results.", "structure": {"cell": {"a": 3.639, "b": 10.914, "c": 5.139}, "sites": [["Ni", "4k", 0, 0, 0.2597], ["Ni", "8n", 0, 0.3386, 0.2549], ["Be", "2b", 0.5, 0, 0], ["Be", "4i", 0, 0.169, 0], ["Be", "4j", 0, 0.1717, 0.5], ["B", "2c", 0.5, 0, 0.5]], "relaxed_in": "r²SCAN", "starting_structure": "a calculated one from the Alexandria database"}, "values": {"unscreened_plasma_energy_of_free_electrons_eV": 6.35, "least_unscreened_plasma_energy_over_polarisations_eV": 6.17, "polarisation_of_plasmon_and_onset": "none, as they are those of the mean ε", "lowest_plasmon_eV": 17.79, "interband_onset_eV": null, "reflectance_percent": {"450 nm": 50, "550 nm": 55, "633 nm": 55, "650 nm": 55}, "permittivity_at_633_nm": {"ε1": -4.1, "ε2": 15}, "interband_ε2": {"0.5 eV": 48, "0.75 eV": 24, "1 eV": 17, "1.25 eV": 14, "1.5 eV": 13, "2 eV": 14, "3 eV": 10, "5 eV": 5.6}, "plasmonic_quality_−ε1/ε2_at_633_nm": 0.28, "colour_CIELAB": {"L*": 79, "a*": -1, "b*": 4, "C*": 4}, "sunlight_absorbed_by_an_opaque_piece_percent": 34, "daylight_through_a_10_nm_film_percent": 30, "width_of_hyperbolic_range_eV": 0.0, "absorption_of_a_small_sphere_in_water_um2_per_um3": {"400 to 700 nm": 21, "700 to 1350 nm": 6.2}, "mean_interband_ε2_from_800_to_2500_nm": 21}, "ground_state": {"method": "r²SCAN", "program": "dft", "energy_above_hull_meV_per_atom": 35, "magnetic_order": "ferromagnetic", "kind_of_order_is_decided_in_this_method": false}, "notes_on_the_results": {"notes": ["The free electrons' plasma energy is 6.35 eV (6.5 along a, 6.4 along b and 6.2 along c). The mean ε₁ first rises through zero at 4.15 eV, but with an ε₂ of 4.3 that is too damped to count as a plasmon. With such a loss a zero counts only if its width is under a fifth of its energy, and this one's width is 1.55 eV. The lowest zero that is sharp, or has little loss, is the plasmon at 17.79 eV.", "Up to 8 eV, the mean ε₂ of the transitions between bands has a local peak of 11 at 5.6 eV. It is already over 1 at 0.3 eV, the lowest energy that is looked at, so no onset is given. A clear window, in which it stays under 1 just above the plasmon, is looked for only where the plasmon lies under 5 eV.", "Between 0.5 and 5 eV, a small sphere of it in water absorbs with its most prominent peak at 3.93 eV, where its cross-section for each volume is 70 μm² per μm³ and ε is −1.3 + 4.8i. The sphere's plasmon needs ε₁ near −3.5 and a small ε₂.", "From 6.88 eV to 7.14 eV, ε₁ is negative for one polarisation and positive for another. But to count as hyperbolic it has to be larger in size than ε₂ in both, and no such range is 0.05 eV wide. Within that stretch it comes nearest at 7.07 eV, where ε is 0.11 + 4.6i along a, 0.18 + 4.7i along b and −0.18 + 4.7i along c.", "The remaining notes are on the crystal's structure and ground state.", "The magnetic order is undecided, since the lowest states are too close to rank with confidence. DFT often gives a metal weak moments that the real one lacks, so this one's may not be real."]}, "run_times": {"this_property": ["r²SCAN single point with independent-particle optics (12 atoms, 900 k-points, 450-point k-mesh for the optics, 132 bands, k·p interpolation between the k-points, spin-polarised): 49 s on 16 vCPUs (AMD EPYC)."]}}